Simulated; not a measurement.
{"formula": "W2MoTe2Se4", "space_group": "P-6m2", "property": "dielectric response", "method": {"name": "r²SCAN perturbation theory for the field, and r²SCAN+rVV10 finite displacements for the vibrations, at 0 K", "program": "dft", "known_error": "In our tests against measurements, in r²SCAN, electronic permittivities over 5, in transition metals' compounds, were typically 16% too high (12 crystals), and static ones under 20 in those compounds were 13% off (10, mostly measured at room temperature)."}, "notes": ["In our tests on crystals that have gaps under 1.5 eV and no Pb or Bi, the electronic permittivity was up to 40% off.", "The indices and the reflectance, at normal incidence, hold well below the gap and above the vibrations, and the polarisability is by Clausius and Mossotti's relation. A single permittivity is a mean over directions, and the single index and the reflectance follow from the mean electronic permittivity. The principal indices are listed lowest first, and the birefringence is their spread.", "Tensors have x along a and y in the plane of a and b, and a Born tensor is that of the atom at its site's listed position, with a row for each direction of the field. An element's sites are numbered in the structure's order.", "The listed frequencies are harmonic, at Γ and transverse, with each degenerate set given once. Stability away from Γ wasn't calculated.", "The values leave out spin–orbit coupling.", "The remaining notes are on the crystal's structure and ground state.", "Without spin–orbit coupling, a narrow gap in r²SCAN+rVV10 of a compound of Sb, Te, Hg or Tl can be too wide as well as too narrow."], "caution": "Some of these results are doubtful; see the notes after them.", "structure": {"cell": {"a": 3.372, "c": 20.915}, "sites": [["W", "2g", 0, 0, 0.3295], ["Mo", "1c", "1/3", "2/3", 0], ["Te", "2g", 0, 0, 0.089], ["Se", "2h", "1/3", "2/3", 0.251], ["Se", "2h", "1/3", "2/3", 0.4079]], "relaxed_in": "r²SCAN+rVV10", "starting_structure": "a calculated one from the Alexandria database"}, "values": {"static_permittivity": 13.2, "electronic_permittivity": 12.7, "ionic_permittivity": 0.49, "refractive_index": 3.56, "principal_refractive_indices": [2.454, 4.003, 4.003], "birefringence": 1.549, "reflectance_below_the_gap": 0.315, "electronic_polarisability_Å3_per_formula_unit": 39.1, "static_permittivity_tensor": [[16.7, 0, 0], [0, 16.7, 0], [0, 0, 6.07]], "electronic_permittivity_tensor": [[16.0, 0, 0], [0, 16.0, 0], [0, 0, 6.02]], "born_charges_e": [{"site": "W", "mean": -0.86, "tensor": [[-0.99, 0, 0], [0, -0.99, 0], [0, 0, -0.58]]}, {"site": "Mo", "mean": -2.41, "tensor": [[-3.25, 0, 0], [0, -3.25, 0], [0, 0, -0.74]]}, {"site": "Te", "mean": 1.2, "tensor": [[1.62, 0, 0], [0, 1.62, 0], [0, 0, 0.36]]}, {"site": "Se1", "mean": 0.44, "tensor": [[0.5, 0, 0], [0, 0.5, 0], [0, 0, 0.32]]}, {"site": "Se2", "mean": 0.42, "tensor": [[0.5, 0, 0], [0, 0.5, 0], [0, 0, 0.27]]}], "infrared_active_frequencies_cm-1": [20, 32, 172, 242, 242, 250, 296, 301], "permittivity_that_each_adds": [0.0, 0.0, 0.0, 0.01, 0.46, 0.0, 0.01, 0.0], "other_optical_frequencies_cm-1": [6, 28, 120, 171, 177, 242, 251, 302], "highest_polar_longitudinal_frequency_cm-1": 302}, "ground_state": {"method": "r²SCAN+rVV10", "program": "dft", "energy_above_hull_meV_per_atom": 40, "magnetic_order": "none"}, "notes_on_the_results": {"notes": ["The least direct gap is only 0.94 eV in r²SCAN+rVV10, whose gaps are usually too narrow, so the electronic permittivity and the figures that grow with it may be too large. In our tests r²SCAN's ε∞ was 7% above measurement in GaAs, but 29% in Cu₂O, whose band edge has d states.", "Of the 0.49 that the ions add to the mean permittivity, 0.46 comes from the vibration at 242 cm⁻¹ (kinetic energy 70% Mo and 26% Te). The polar vibrations' mean frequency, weighted by what each adds and taken over inverse squares, is 243 cm⁻¹.", "The lowest optical vibration's kinetic energy is 54% W and 46% Se, and the highest one's 54% Se and 46% W.", "The lowest frequency is too near zero to tell whether the crystal would distort, since for such a vibration a real one under 20 cm⁻¹ can't be told from an imaginary one.", "In this method a strain lowers the structure's energy, so it is mechanically unstable, and these values are for it undistorted."]}, "run_times": {"this_property": ["r²SCAN+rVV10 finite-difference Γ-point phonons with their ground state (9 atoms, 162 k-points): 1.7 min on 16 vCPUs (Intel Xeon).", "r²SCAN DFPT permittivity and Born charges with their ground state (9 atoms, 162 k-points, further k-points of its own for the field's response): 19 s on 16 vCPUs (AMD EPYC).", "Together these used 32 vCPU-minutes."]}}